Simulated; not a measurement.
{"title": "Ca dissolved in TaC", "series": ["Ca in conducting carbides, on a metal's site", "Guests in TaC, on the Ta site"], "method": "Plane-wave PAW DFT in our DFT code, in a neutral periodic cell of the ideal crystal, of fixed size, at 0 K, with no zero-point energy or spin–orbit coupling. The learned potential PET-OMat-S 1.0 proposed starting structures, and gives none of the values. r²SCAN relaxed them with quicker settings: a 2×2×2 k-mesh, a smearing of 0.2 eV, coarser grids, larger cores for a host's late metals, and plane waves that fade out around 390 eV. r²SCAN's energies are single points at those structures, on a 5×5×5 mesh (interpolated from a coarser one) with that cutoff at 390 eV and a search for lower electronic and magnetic states, and are extrapolated from a smearing of 0.1 eV to none. PBEsol, RPBE and optB86b-vdW gave single points on the coarse mesh, with spin only where r²SCAN has moments and with those structures stretched to each one's own lattice, and take r²SCAN's correction for the mesh. Tantalum has 13 valence electrons.", "definitions": "A solution energy is that of putting one guest atom in the crystal, and is positive where that costs energy. The guest comes from face-centred cubic Ca. A removed host atom goes to a reservoir at either of two limits. Each is where the host meets that pure element (body-centred cubic Ta; diamond) or, if that comes first, where the other element's vacancies cost nothing. Each method has its own limits, which are named as in r²SCAN. These are outer bounds, which ignore antisites, the host's other compounds and any that the guest would form. A relaxation volume is by how much the defect would swell a free crystal, from the cell's pressure. The strain energy is roughly what that swelling would take off the solution energy, and hasn't been taken off. A route's highest saddle includes the making of any vacancy, and so is its activation energy in equilibrium, along its easiest direction. Routes and sites that aren't listed aren't compared, and may be lower.", "known_errors": "These solution energies haven't been checked against measurements. In compounds, activation energies were on average 51% off the measured ones, and 9 of 10 were too high. That misses our mark for the values. In tests, a final mesh 1.6 times as dense moved 9 solution energies by 0.03 eV on average (0.9% of their size, and 0.06 eV at most). Cells of twice the size moved 15 solution energies by 0.05 eV on average (1.4% of their size, and 0.19 eV at most). VASP in our DFT code's place moved 9 solution energies by 0.01 eV on average (0.3% of their size, and 0.03 eV at most).", "doubts": ["Some of these results are doubtful; see the notes after them."], "host": {"name": "TaC", "structure": "rock salt", "space_group": "Fm-3m (225)", "r²SCAN lattice constants, Å": [4.462, 4.462, 4.462], "r²SCAN bulk modulus, GPa": 336, "supercell": "128 sites, at least 12.62 Å from their images", "formation energy, eV per atom": {"r²SCAN": -0.74, "PBEsol": -0.68, "RPBE": -0.65, "optB86b-vdW": -0.7}, "r²SCAN mean Bader charges, e": {"Ta": 2.01, "C": -2.01}, "r²SCAN chemical potentials, in eV from the pure elements'": {"Ta-rich (where C vacancies cost nothing)": {"Ta": -0.85, "C": -0.63}, "C-rich": {"Ta": -1.48, "C": 0.0}}}, "sites": {"on the Ta site": {"solution energy, eV": {"against pure Ta": {"r²SCAN": 1.6, "PBEsol": 1.87, "RPBE": 1.87, "optB86b-vdW": 1.58}, "Ta-rich (where C vacancies cost nothing)": {"r²SCAN": 0.75, "PBEsol": 0.93, "RPBE": 0.98, "optB86b-vdW": 0.78}, "C-rich": {"r²SCAN": 0.12, "PBEsol": 0.5, "RPBE": 0.57, "optB86b-vdW": 0.19}}, "agreement": "r²SCAN, PBEsol, RPBE and optB86b-vdW put its value against pure Ta from 1.58 to 1.87 eV, a spread of 18% of r²SCAN's value.", "in r²SCAN": {"guest's nearest atoms' distances, Å": {"C": [2.33, 2.33, 2.33, 2.33, 2.33, 2.33]}, "guest's Bader charge, e": 1.26, "guest's Bader volume, Å³": 9.5, "guest's moment, μB": 0.0, "relaxation volume, Å³": 5.0, "those distances in the perfect crystal, Å": {"C": [2.23, 2.23, 2.23, 2.23, 2.23, 2.23]}, "guest's distance from the site, Å": 0.0, "largest move of a host atom, Å": 0.1, "strain energy of the fixed cell, eV": 0.02, "atoms around the guest (x y z from it, Å)": "C 0.00 -2.33 0.00; C 0.00 0.00 2.33; C 0.00 0.00 -2.33; C -2.33 0.00 0.00; C 0.00 2.33 0.00; C 2.33 0.00 0.00; Ta 0.00 2.23 2.23; Ta 2.23 0.00 2.23; Ta 0.00 -2.23 -2.23; Ta -2.23 0.00 -2.23; Ta 2.23 2.23 0.00; Ta -2.23 -2.23 0.00; Ta 0.00 2.24 -2.23; Ta 2.23 0.00 -2.24; Ta -2.23 2.24 0.00; Ta -2.23 0.00 2.24; Ta 2.24 -2.23 0.00; Ta 0.00 -2.23 2.24"}}}, "compared": {"Ta-rich (where C vacancies cost nothing)": {"each route's highest saddle over the guest on its lowest site, eV": {"by Ta vacancies": {"r²SCAN": 8.16, "PBEsol": 9.09, "RPBE": 7.86, "optB86b-vdW": 8.73}}}, "C-rich": {"each route's highest saddle over the guest on its lowest site, eV": {"by Ta vacancies": {"r²SCAN": 7.53, "PBEsol": 8.66, "RPBE": 7.44, "optB86b-vdW": 8.13}}}}, "notes_on_the_results": {"doubts": ["The route by Ta vacancies has doubts, which its own record lists."]}, "run_times": ["r²SCAN relaxation of the perfect supercell, in our DFT code (128 atoms): 65 s on 16 vCPUs (AMD EPYC).", "r²SCAN single points at the full cutoff, on the fine mesh with a search for lower electronic states, and on the coarse mesh, in our DFT code (128 atoms): 639 s on 16 vCPUs (AMD EPYC).", "single points in PBEsol, RPBE, optB86b-vdW, in our DFT code (128 atoms): 100 s on 8 vCPUs (AMD EPYC).", "relaxations of a reference crystal or molecule in each functional, in our DFT code, 8 runs (1 to 8 atoms): 4 to 15 s each on 8 vCPUs (AMD EPYC, Intel Xeon 6975P-C).", "a search for single sites' forms with the learned potential PET-OMat-S 1.0, which only proposes structures (128 atoms): 75 s on 4 vCPUs (AMD EPYC).", "r²SCAN relaxations of one site, in our DFT code (128 atoms): 113 s on 8 vCPUs (AMD EPYC 9755).", "r²SCAN single points at the full cutoff, on the fine mesh with a search for lower electronic states, and on the coarse mesh, in our DFT code (128 atoms): 28 s on one H100.", "single points in PBEsol, RPBE, optB86b-vdW, in our DFT code (128 atoms): 9 s on one H100."]}